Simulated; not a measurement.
{"formula": "Fr4CdAs2", "space_group": "R-3m", "property": "spin–orbit splittings at the band edges", "method": {"name": "r²SCAN with spin–orbit coupling", "program": "dft", "known_error": "In our tests on 11 semiconductors with no atom heavier than tellurium, r²SCAN's split-off energies were typically 5% under the measured ones (in Carrier and Wei, arXiv:cond-mat/0403409), while its gaps are usually too narrow, and its spin splittings have had only one test against measurement (Sakano et al., arXiv:1205.3005)."}, "notes": ["The bands, and so the gap, were made self-consistent with spin–orbit coupling, with no atom moved.", "The crystal has an inversion, which with time reversal keeps every level twofold, so no band's spins are split.", "Coordinates of k are in the reciprocal axes of the conventional cell.", "The remaining notes are on the crystal's structure and ground state.", "Nearly all the compounds of Fr from which the hull is built are copies of like elements' compounds, so a missing competing phase is likelier than usual."], "caution": "The crystal's structure or ground state is in some doubt; see the notes after the results.", "values": {"r²SCAN_gap_without_the_coupling_eV": 0.51, "r²SCAN_gap_with_the_coupling_eV": 0.52, "valence_top_at": "zone-boundary point k = (0.5, 0, 0.5)", "conduction_bottom_at": "Γ", "valence_spin_splitting_meV": 0, "valence_spin_splitting_coefficient_α_eV_Å": 0, "conduction_spin_splitting_meV": 0, "conduction_spin_splitting_coefficient_α_eV_Å": 0}, "structure": {"cell": {"a": 6.359, "c": 29.205}, "sites": [["Fr", "6c", 0, 0, 0.2089], ["Fr", "6c", 0, 0, 0.38], ["Cd", "3a", 0, 0, 0], ["As", "6c", 0, 0, 0.0849]], "relaxed_in": "r²SCAN+rVV10", "starting_structure": "a guess, made by putting other elements into another crystal's structure, with its cell estimated from like compounds, by learned potentials and a fit to DFT's volumes"}, "ground_state": {"method": "r²SCAN+rVV10", "program": "dft", "energy_above_hull_meV_per_atom": 0, "magnetic_order": "none"}, "notes_on_the_results": {"notes": ["Without the coupling, neither edge is a threefold level that lies clear of the other bands, so no split-off energy is given.", "The remaining notes are on the crystal's structure and ground state.", "In r²SCAN+rVV10, a gap as narrow as this crystal's is often half the real one, or less."]}, "run_times": {"this_property": ["r²SCAN single point, 2 runs (7 atoms): 16 s (36 k-points) and 25 s (108 k-points) on 4 vCPUs (Intel Xeon).", "r²SCAN single point with band energies, 2 runs (7 atoms, 108 k-points): 20 s (bands at 49 k-points) and 26 s (bands at 9 k-points) on 4 vCPUs.", "r²SCAN+SOC single point with band energies (7 atoms, 49 k-points, with a search for the band edges over many further k-points): 2.0 min on 16 vCPUs (Intel Xeon).", "Together these used 38 vCPU-minutes."]}}